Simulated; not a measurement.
{"formula": "FeZn13", "space_group": "C2/m", "property": "surface energy and work function", "of": {"face": "(0 0 1)", "terminations": ["half a plane of Zn, with Zn at 0.27 Å and Zn at 0.55 Å beneath it as cut", "half a plane of Zn, with 2 Zn at 0.71 Å beneath it as cut"]}, "method": {"name": "r²SCAN on a slab", "program": "dft", "known_error": "In our r²SCAN tests on four faces of Fe and Ni, work functions were 0.25 to 1.0 eV too low, and Fe's mean surface energy matched measurement; other magnets' are untested."}, "notes": ["The slab was started in the crystal's magnetic order, and no other was tried at the face.", "The surface stress is rough: in our test on one face of a metal, it went from 0.8 to 1.9 N/m with the mesh and the thickness.", "The moments are sizes, for each element's outermost atoms, however deep those lie. Each is within a sphere whose radius is about 0.4 of its atom's shortest bond, so a change in that bond at the face changes the value by that alone.", "The cut leaves half of one plane on each side, and a face that ends in a whole plane can have very different values.", "The cut breaks 54.9 Zn–Zn (2.52 to 3.17 Å) and 2.5 Fe–Zn (2.51 Å) bonds per nm², for the two new faces together.", "The slab's two sides differ, so its energy and stress are their means, and any pair of numbers is in the order of the terminations.", "The slab is bare and stoichiometric. A learned potential (PET-OMat) chose its cut and starting positions, from which r²SCAN relaxed it, with its middle held. A reconstruction may have been missed, and no other thickness was tried.", "The remaining notes are on the crystal's structure and ground state.", "r²SCAN can give a metal moments that are too large, or that the real one lacks, and can choose the wrong order."], "caution": "Some of these results are doubtful; see the notes after them.", "values": {"mean_surface_energy_J_per_m2": 1.05, "work_function_eV": [4.05, 4.36], "mean_tensile_surface_stress_averaged_over_directions_N_per_m": 1.0, "outer_atoms_move_out_from_slab_middle_A": [{"Zn": -0.51}, {"Zn": -0.48}], "moment_within_spheres_of_topmost_atoms_μB": [{"Fe": 2.25}, {"Fe": 2.46}], "their_moment_within_spheres_in_the_crystal_μB": [{"Fe": 1.97}, {"Fe": 1.97}]}, "structure": {"cell": {"a": 10.487, "b": 7.648, "c": 5.013, "beta": 100.86}, "sites": [["Fe", "2a", 0, 0, 0], ["Zn", "2c", 0, 0, 0.5], ["Zn", "4i", 0.2289, 0, 0.8845], ["Zn", "4i", 0.3841, 0, 0.5555], ["Zn", "8j", 0.0754, 0.2854, 0.8059], ["Zn", "8j", 0.1753, 0.184, 0.2992]], "relaxed_in": "r²SCAN", "starting_structure": "a measured one from the Crystallography Open Database", "slab": {"atoms": 84, "thickness_A": 14.8, "surface_cell": {"a": 6.49, "b": 12.61, "gamma": 101.5}}}, "ground_state": {"method": "r²SCAN", "program": "dft", "energy_above_hull_meV_per_atom": 0, "magnetic_order": "ferromagnetic"}, "notes_on_the_results": {"notes": ["Relaxing forms new Zn–Zn bonds of 2.43 Å in place of severed ones.", "It moves Zn atoms by up to 2.2 Å, so the values are of a face that has rearranged, and may no longer end as it was cut.", "Another cut of this face gives 1.15 J/m², as the mean of its two sides.", "Another cut of this face gives 1.13 J/m².", "The remaining notes are on the crystal's structure and ground state.", "Learned potentials relaxed some other structures of this formula and put them higher, and DFT didn't calculate them, so one may still be lower."]}, "run_times": {"this_property": ["The learned potential PET-OMat, first guess at the structure, which DFT may not use (14 atoms): 7 s on 4 vCPUs (AMD EPYC).", "The learned potential PET-OMat, screening and relaxations of candidate slabs, 3 runs (at most 96 atoms): from 74 s (1 face) to 8.6 min (15 faces) on 16 vCPUs, summing to 12 min.", "r²SCAN relaxation in a fixed cell, 5 runs (spin-polarised, cell with vacuum): from 78 s (28 atoms, 40 k-points, 6 steps) to 13 min (84 atoms, 18 k-points, 6 steps) on 16 vCPUs (AMD EPYC), summing to 26 min.", "r²SCAN single point, 9 runs (spin-polarised): from 65 s (14 atoms, 1,134 k-points) to 14 min (84 atoms, 45 k-points, cell with vacuum) on 16 vCPUs (AMD EPYC), summing to 43 min.", "Together these used 22 vCPU-hours.", "These runs were for 5 cuts of its faces together."]}}